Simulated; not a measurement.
{"formula": "NaMoO3(IO3)", "space_group": "P2_1", "property": "spin–orbit splittings at the band edges", "method": {"name": "r²SCAN with spin–orbit coupling", "program": "dft", "known_error": "In our tests on 11 semiconductors with no atom heavier than tellurium, r²SCAN's split-off energies were typically 5% under the measured ones (in Carrier and Wei, arXiv:cond-mat/0403409), while its gaps are usually too narrow, and its spin splittings have had only one test against measurement (Sakano et al., arXiv:1205.3005)."}, "notes": ["The bands, and so the gap, were made self-consistent with spin–orbit coupling, with no atom moved.", "Coordinates of k are in the reciprocal axes of the conventional cell.", "The remaining notes are on the crystal's structure and ground state.", "The gap in r²SCAN is typically 20 to 30% too narrow, by our tests."], "structure": {"cell": {"a": 5.426, "b": 5.498, "c": 9.244, "beta": 102.87}, "sites": [["Na", "2a", -0.001, 0, 0.3949], ["Mo", "2a", 0.2412, 0.1465, 0.9732], ["I", "2a", 0.4378, 0.4104, 0.3286], ["O", "2a", 0.0014, 0.9321, 0.9752], ["O", "2a", 0.1645, 0.2548, 0.795], ["O", "2a", 0.2359, 0.8332, 0.6121], ["O", "2a", 0.3182, 0.1428, 0.2139], ["O", "2a", 0.3233, 0.3118, 0.4877], ["O", "2a", 0.4993, 0.4492, 0.0343]], "relaxed_in": "r²SCAN", "starting_structure": "a calculated one from the Open Quantum Materials Database"}, "values": {"r²SCAN_gap_without_the_coupling_eV": 2.72, "r²SCAN_gap_with_the_coupling_eV": 2.66, "valence_top_at": "zone-boundary point k = (0, 0, 0.5)", "conduction_bottom_at": "near k = (0.2, 0, −0.01)", "valence_spin_splitting_meV": 0, "valence_spin_splitting_coefficient_α_eV_Å": "under 0.05", "conduction_spin_splitting_meV": 110}, "ground_state": {"method": "r²SCAN", "program": "dft", "energy_above_hull_meV_per_atom": 9, "magnetic_order": "none"}, "notes_on_the_results": {"notes": ["Without the coupling, neither edge is a threefold level that lies clear of the other bands, so no split-off energy is given.", "Spins at the valence edge: the band's two branches lie within 1 meV of each other. Near the zone-boundary point k = (0, 0, 0.5) they have no splitting that is linear in k, or one with a coefficient under 0.05 eV Å.", "Spins at the conduction edge: the band's two branches lie 107 meV apart, with their spins along [1 0 3]. The edge is a valley away from the k-points at which time reversal makes them meet, so it has no linear coefficient. Of such points the band comes nearest to the edge at Γ, 194 meV higher, near which its branches part by 2αk, with α of 0.37 eV Å along [1 0 0] and next to nothing across it."]}, "run_times": {"this_property": ["r²SCAN+SOC single point with band energies (18 atoms, 36 k-points, with a search for the band edges over many further k-points): 89 s on 16 vCPUs (Intel Xeon)."]}}